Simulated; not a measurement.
{"formula": "Cu2Au8Zn", "space_group": "C2/m", "property": "Bader charges", "method": {"name": "r²SCAN, with Bader's analysis of the density", "program": "our DFT code", "known_error": "In our tests on over 100 crystals, our DFT code's and VASP's mean charges of an element differed by 0.01 e in the median, and by about 0.3 e at most, in perchlorates, where our DFT code's match a calculation with all the electrons."}, "notes": ["Sites are numbered by element in the order of the structure's list, and are given only where an element's atoms differ by 0.05 e or more.", "A Bader charge is not an oxidation state: in a salt it's usually smaller, and in an alloy it also counts how the atoms share the space.", "Our own script averages the atoms' charges, and gives any maximum of the density on a bond between two like atoms of a non-metal or metalloid to those atoms.", "Electrons between the atoms, as in an electride, count as an atom's unless the density has a maximum there.", "The values leave out spin–orbit coupling."], "structure": {"cell": {"a": 14.082, "b": 4.131, "c": 6.444, "beta": 107.96}, "sites": [["Cu", "4i", 0.2765, 0, 0.3625], ["Au", "4i", 0.1008, 0, 0.4571], ["Au", "4i", 0.1788, 0, 0.9255], ["Au", "4i", 0.3547, 0, 0.7967], ["Au", "4i", 0.4542, 0, 0.2692], ["Zn", "2a", 0, 0, 0]], "relaxed_in": "r²SCAN", "starting_structure": "a calculated one from the Alexandria database"}, "values": {"mean_charges_e": {"Cu": 0.41, "Au": -0.19, "Zn": 0.72}, "charges_of_unlike_sites_e": {"Au1": -0.2, "Au2": -0.18, "Au3": -0.23, "Au4": -0.16}, "mean_basin_volumes_Å3": {"Cu": 11.2, "Au": 18.1, "Zn": 11.4}}, "ground_state": {"method": "r²SCAN", "program": "our DFT code", "energy_above_hull_meV_per_atom": 19, "magnetic_order": "none"}, "run_times": {"this_property": ["Our DFT code, r²SCAN single point with Bader charges (11 atoms, 512 k-points): 21 s on 16 vCPUs (AMD EPYC)."]}}